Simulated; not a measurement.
{"formula": "CePaTi2O8", "space_group": "I-4", "property": "magnetic ground state among collinear orders", "method": {"name": "r²SCAN", "program": "dft", "known_error": "On compounds of Ce, Yb and the actinides in our tests, it told rightly whether a magnet has a net moment or is an antiferromagnet in 29 of 41, and gave moments to 30 of 43 that have no magnetic order. Its competing phases and elements may have used any of our builds. Put on one zero, their energies agreed within 0.13 meV per atom in nine of ten, but about one magnetic run in fifty ended in another state."}, "notes": ["The moments are spins alone, and a site's is that within a sphere whose radius is about 0.4 of its atom's shortest bond.", "The values with spin–orbit coupling rest on a further run, with no atom moved and the spins started along c. All the others leave it out. A small change in Ce's spin doesn't show that the coupling matters little.", "Few compounds of Pa have been made, so a missing competing phase is likelier than usual.", "r²SCAN leaves the 4f electron of trivalent Ce at the Fermi level, which can make an insulator a metal. A partly filled 4f shell has several states in r²SCAN, and a calculation can end in one that is up to 0.1 eV per atom above the lowest.", "The ground state's two gaps alone don't show whether spin–orbit coupling has inverted the bands.", "Beside the open 4f shell of trivalent Ce, Eu or Yb, the gap in r²SCAN usually opens at the 4f levels, and was 4 to 8 times too narrow in our tests on five oxides.", "The moment on Ce is the spin alone, without the orbital moment, which opposes the spin and is usually larger."], "caution": "Some of these results are doubtful; see the notes after them.", "values": {"magnetic_order": "ferromagnetic", "kind_of_order_is_decided_in_this_method": false, "net_moment_μB_per_formula_unit": 1.0, "magnetisation_T": 0.077, "site_moments_μB": {"Ce": 0.81, "Pa": 0.09}, "with_spin_orbit": {"sizes_of_spin_moments_μB": {"Ce": 0.78}, "net_spin_moment_μB_per_formula_unit": 0.93}, "without_it_on_the_same_k_points": {"sizes_of_spin_moments_μB": {"Ce": 0.81}, "net_spin_moment_μB_per_formula_unit": 1.0}, "list_of_orders": [{"order": "parallel spins", "energy_meV_per_magnetic_atom": 0}, {"order": "spins opposed in none of the Ce–Ce pairs at 5.18 Å and all at 6.69 Å", "energy_meV_per_magnetic_atom": 1.6}, {"order": "spins opposed in half of the Ce–Ce pairs at 5.18 Å and half at 6.69 Å", "energy_meV_per_magnetic_atom": 1.6}, {"order": "spins opposed in all of the Ce–Ce pairs at 5.18 Å and half at 6.69 Å", "energy_meV_per_magnetic_atom": 2.1}]}, "structure": {"cell": {"a": 5.183, "c": 11.198}, "sites": [["Ce", "2a", 0, 0, 0], ["Pa", "2c", 0, 0.5, 0.25], ["Ti", "2b", 0, 0, 0.5], ["Ti", "2d", 0, 0.5, 0.75], ["O", "8g", 0.1574, 0.2545, 0.4111], ["O", "8g", 0.1761, 0.7584, 0.8287]], "relaxed_in": "r²SCAN", "starting_structure": "a calculated one from the Alexandria database"}, "ground_state": {"method": "r²SCAN", "program": "dft", "energy_above_hull_meV_per_atom": 53}, "notes_on_the_results": {"notes": ["By their coarse meshes of k-points, the list's energies can be several meV off.", "The magnetic order is undecided, since the lowest states are too close to rank with confidence. One of them has opposed spins and no net moment, and the values are for another.", "This is the lowest state found from 13 collinear starts. The list's distances and energies, per Ce, are from rougher runs with fewer k-points, on the structure relaxed from parallel spins. With the full k-points, and relaxed only where that promised a gain, the best other state lies 1.6 meV per Ce higher. The list leaves out the state without moments, which lies at +426."]}}